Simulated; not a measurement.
{"series": "Ions by the loss of H from NH2X, in the gas", "what_changes": "the ligand X", "about": "These values are gathered from the members' own records, and the series may have further members that aren't given here. A pair of members is compared in the methods that have both. The methods disagree on it if two put it in opposite orders, each by more than any stated margin, and it's otherwise too close to tell if one is within that margin. Signs are counted likewise. A percentage is null where the mean size is within the margin. Agreement between methods doesn't show that they're right.", "quantities": [{"quantity": "the threshold at 0 K of dissociative attachment, with the electron on what is lost, in eV", "methods_and_checks": ["A threshold is the least energy that an electron has to bring for the parts at rest, with no barrier or resonance calculated, and a negative one means that the step gives out energy. Single points in PySCF, in a triple-zeta basis with diffuse functions (quadruple zeta for CCSD(T)), on ωB97X-D3(BJ) structures, with a shared spin–orbit shift and, unless the value is vertical, zero-point energy. A member may never have been made. Each ion has the lowest form that any start reached. Other isomers weren't searched for, and may lie lower. Thresholds of attachment aren't checked against measurements."], "members": [{"member": "e⁻ + NH3 → NH2 + H⁻ (X = H)", "ωB97M-V": 3.78, "PBE0-D3(BJ)": 3.83, "r²SCAN-D4": 3.68, "B2GP-PLYP-D3(BJ)": 3.94, "CCSD(T)": 3.81}, {"member": "e⁻ + NH2F → NHF + H⁻ (X = F)", "ωB97M-V": 3.05, "PBE0-D3(BJ)": 3.07, "r²SCAN-D4": 2.92, "B2GP-PLYP-D3(BJ)": 3.22, "CCSD(T)": 3.1}, {"member": "e⁻ + NH2Cl → NHCl + H⁻ (X = Cl)", "ωB97M-V": 3.12, "PBE0-D3(BJ)": 3.13, "r²SCAN-D4": 2.96, "B2GP-PLYP-D3(BJ)": 3.29, "CCSD(T)": 3.16}, {"member": "e⁻ + NH2Br → NHBr + H⁻ (X = Br)", "ωB97M-V": 3.21, "PBE0-D3(BJ)": 3.22, "r²SCAN-D4": 3.04, "B2GP-PLYP-D3(BJ)": 3.38, "CCSD(T)": 3.23}, {"member": "e⁻ + NH2I → NHI + H⁻ (X = I)", "ωB97M-V": 3.3, "PBE0-D3(BJ)": 3.3, "r²SCAN-D4": 3.11, "B2GP-PLYP-D3(BJ)": 3.47, "CCSD(T)": 3.29}], "agreement": {"margin": 0.05, "all methods": {"on_each_member's_sign": {"agree": 5, "disagree": 0}, "on_each_pair's_order": {"agree": 9, "disagree": 0, "too_close_to_tell": 1}}, "PBE0-D3(BJ) against ωB97M-V": {"on_each_member's_sign": {"agree": 5, "disagree": 0}, "on_each_pair's_order": {"agree": 10, "disagree": 0}, "mean_difference": 0.018, "mean_absolute_difference_as_percent_of_the_mean_size": 0.5, "mean_absolute_difference_in_changes_between_members_as_percent_of_their_mean_size": 6.7}, "r²SCAN-D4 against ωB97M-V": {"on_each_member's_sign": {"agree": 5, "disagree": 0}, "on_each_pair's_order": {"agree": 9, "disagree": 0, "too_close_to_tell": 1}, "mean_difference": -0.15, "mean_absolute_difference_as_percent_of_the_mean_size": 4.6, "mean_absolute_difference_in_changes_between_members_as_percent_of_their_mean_size": 13.4}, "B2GP-PLYP-D3(BJ) against ωB97M-V": {"on_each_member's_sign": {"agree": 5, "disagree": 0}, "on_each_pair's_order": {"agree": 10, "disagree": 0}, "mean_difference": 0.168, "mean_absolute_difference_as_percent_of_the_mean_size": 5.1, "mean_absolute_difference_in_changes_between_members_as_percent_of_their_mean_size": 1.2}, "CCSD(T) against ωB97M-V": {"on_each_member's_sign": {"agree": 5, "disagree": 0}, "on_each_pair's_order": {"agree": 10, "disagree": 0}, "mean_difference": 0.026, "mean_absolute_difference_as_percent_of_the_mean_size": 0.9, "mean_absolute_difference_in_changes_between_members_as_percent_of_their_mean_size": 8.5}}}, {"quantity": "the threshold at 0 K of dissociative ionisation, in eV", "methods_and_checks": ["A threshold is the least energy that an electron has to bring for the parts at rest, with no barrier or resonance calculated, and a negative one means that the step gives out energy. Single points in PySCF, in a triple-zeta basis with diffuse functions (quadruple zeta for CCSD(T)), on ωB97X-D3(BJ) structures, with a shared spin–orbit shift and, unless the value is vertical, zero-point energy. A member may never have been made. Each ion has the lowest form that any start reached. Other isomers weren't searched for, and may lie lower. The check that follows covers only the members that are marked as within it. On 16 measured thresholds of dissociative ionisation (of halomethanes, three hydrides and three carbonyls), ωB97M-V is off by a mean of 0.25 eV (2.1%), which passes the limit of 3% that was set beforehand, as do its trends."], "members": [{"member": "e⁻ + NH3 → NH2⁺ + H + 2 e⁻ (X = H)", "note": "It's within the check.", "ωB97M-V": 15.65, "PBE0-D3(BJ)": 15.51, "r²SCAN-D4": 15.44, "B2GP-PLYP-D3(BJ)": 15.53, "CCSD(T)": 15.66}, {"member": "e⁻ + NH2F → NHF⁺ + H + 2 e⁻ (X = F)", "note": "The methods disagree on the spin of NHF⁺: the triplet is lower in r²SCAN-D4, by up to 0.02 eV. The relaxed NHF⁺ is taken as the singlet in every method. In the reference determinant of CCSD(T), NHF⁺ is a mixture of spins (⟨S²⟩ is 0.50, against 0.00 for a pure singlet), which makes CCSD(T) less sure.", "ωB97M-V": 15.45, "PBE0-D3(BJ)": 15.39, "r²SCAN-D4": 15.36, "B2GP-PLYP-D3(BJ)": 15.53, "CCSD(T)": 15.54}, {"member": "e⁻ + NH2Cl → NHCl⁺ + H + 2 e⁻ (X = Cl)", "note": "The singlet of NHCl⁺ lies too close to its triplet to be sure of its spin.", "ωB97M-V": 14.33, "PBE0-D3(BJ)": 14.11, "r²SCAN-D4": 13.99, "B2GP-PLYP-D3(BJ)": 14.22, "CCSD(T)": 14.39}, {"member": "e⁻ + NH2Br → NHBr⁺ + H + 2 e⁻ (X = Br)", "note": "The singlet of NHBr⁺ lies too close to its triplet to be sure of its spin.", "ωB97M-V": 14.12, "PBE0-D3(BJ)": 13.91, "r²SCAN-D4": 13.81, "B2GP-PLYP-D3(BJ)": 14.02, "CCSD(T)": 14.16}, {"member": "e⁻ + NH2I → NHI⁺ + H + 2 e⁻ (X = I)", "note": "The singlet of NHI⁺ lies too close to its triplet to be sure of its spin.", "ωB97M-V": 13.63, "PBE0-D3(BJ)": 13.41, "r²SCAN-D4": 13.28, "B2GP-PLYP-D3(BJ)": 13.49, "CCSD(T)": 13.57}], "agreement": {"margin": 0.05, "all methods": {"on_each_member's_sign": {"agree": 5, "disagree": 0}, "on_each_pair's_order": {"agree": 9, "disagree": 0, "too_close_to_tell": 1}}, "PBE0-D3(BJ) against ωB97M-V": {"on_each_member's_sign": {"agree": 5, "disagree": 0}, "on_each_pair's_order": {"agree": 10, "disagree": 0}, "mean_difference": -0.17, "mean_absolute_difference_as_percent_of_the_mean_size": 1.2, "mean_absolute_difference_in_changes_between_members_as_percent_of_their_mean_size": 7.4}, "r²SCAN-D4 against ωB97M-V": {"on_each_member's_sign": {"agree": 5, "disagree": 0}, "on_each_pair's_order": {"agree": 10, "disagree": 0}, "mean_difference": -0.26, "mean_absolute_difference_as_percent_of_the_mean_size": 1.8, "mean_absolute_difference_in_changes_between_members_as_percent_of_their_mean_size": 12.1}, "B2GP-PLYP-D3(BJ) against ωB97M-V": {"on_each_member's_sign": {"agree": 5, "disagree": 0}, "on_each_pair's_order": {"agree": 9, "disagree": 0, "too_close_to_tell": 1}, "mean_difference": -0.078, "mean_absolute_difference_as_percent_of_the_mean_size": 0.8, "mean_absolute_difference_in_changes_between_members_as_percent_of_their_mean_size": 8.6}, "CCSD(T) against ωB97M-V": {"on_each_member's_sign": {"agree": 5, "disagree": 0}, "on_each_pair's_order": {"agree": 10, "disagree": 0}, "mean_difference": 0.028, "mean_absolute_difference_as_percent_of_the_mean_size": 0.4, "mean_absolute_difference_in_changes_between_members_as_percent_of_their_mean_size": 6.5}}}, {"quantity": "the threshold at 0 K of dissociative attachment, with the electron on what remains, in eV", "methods_and_checks": ["A threshold is the least energy that an electron has to bring for the parts at rest, with no barrier or resonance calculated, and a negative one means that the step gives out energy. Single points in PySCF, in a triple-zeta basis with diffuse functions (quadruple zeta for CCSD(T)), on ωB97X-D3(BJ) structures, with a shared spin–orbit shift and, unless the value is vertical, zero-point energy. A member may never have been made. Each ion has the lowest form that any start reached. Other isomers weren't searched for, and may lie lower. Thresholds of attachment aren't checked against measurements."], "members": [{"member": "e⁻ + NH3 → NH2⁻ + H (X = H)", "ωB97M-V": 3.87, "PBE0-D3(BJ)": 3.87, "r²SCAN-D4": 3.83, "B2GP-PLYP-D3(BJ)": 3.81, "CCSD(T)": 3.81}, {"member": "e⁻ + NH2F → NHF⁻ (as loosely held pieces) + H (X = F)", "note": "NHF⁻ has 1 stretched or broken N–F bond (2.61 Å). Without the long bond, its pieces are NH (Hirshfeld charge -0.30) and F (Hirshfeld charge -0.70). So this value isn't comparable with an intact ion's.", "ωB97M-V": 2.62, "PBE0-D3(BJ)": 2.53, "r²SCAN-D4": 2.46, "B2GP-PLYP-D3(BJ)": 2.39, "CCSD(T)": 2.52}, {"member": "e⁻ + NH2Cl → NHCl⁻ + H (X = Cl)", "ωB97M-V": 2.65, "PBE0-D3(BJ)": 2.65, "r²SCAN-D4": 2.59, "B2GP-PLYP-D3(BJ)": 2.6, "CCSD(T)": 2.62}, {"member": "e⁻ + NH2Br → NHBr⁻ (as loosely held pieces) + H (X = Br)", "note": "NHBr⁻ has 1 stretched or broken N–Br bond (3.49 Å). Without the long bond, its pieces are NH (Hirshfeld charge -0.15) and Br (Hirshfeld charge -0.85). So this value isn't comparable with an intact ion's.", "ωB97M-V": 2.36, "PBE0-D3(BJ)": 2.29, "r²SCAN-D4": 2.21, "B2GP-PLYP-D3(BJ)": 2.24, "CCSD(T)": 2.32}, {"member": "e⁻ + NH2I → NHI⁻ (as loosely held pieces) + H (X = I)", "note": "NHI⁻ has 1 stretched or broken N–I bond (3.75 Å). Without the long bond, its pieces are NH (Hirshfeld charge -0.13) and I (Hirshfeld charge -0.87). So this value isn't comparable with an intact ion's. The singlet of NHI⁻ lies too close to its triplet to be sure of its spin.", "ωB97M-V": 2.41, "PBE0-D3(BJ)": 2.32, "r²SCAN-D4": 2.27, "B2GP-PLYP-D3(BJ)": 2.33, "CCSD(T)": 2.41}], "agreement": {"margin": 0.05, "all methods": {"on_each_member's_sign": {"agree": 5, "disagree": 0}, "on_each_pair's_order": {"agree": 8, "disagree": 0, "too_close_to_tell": 2}}, "PBE0-D3(BJ) against ωB97M-V": {"on_each_member's_sign": {"agree": 5, "disagree": 0}, "on_each_pair's_order": {"agree": 8, "disagree": 0, "too_close_to_tell": 2}, "mean_difference": -0.05, "mean_absolute_difference_as_percent_of_the_mean_size": 1.8, "mean_absolute_difference_in_changes_between_members_as_percent_of_their_mean_size": 8.3}, "r²SCAN-D4 against ωB97M-V": {"on_each_member's_sign": {"agree": 5, "disagree": 0}, "on_each_pair's_order": {"agree": 8, "disagree": 0, "too_close_to_tell": 2}, "mean_difference": -0.11, "mean_absolute_difference_as_percent_of_the_mean_size": 4.0, "mean_absolute_difference_in_changes_between_members_as_percent_of_their_mean_size": 10.1}, "B2GP-PLYP-D3(BJ) against ωB97M-V": {"on_each_member's_sign": {"agree": 5, "disagree": 0}, "on_each_pair's_order": {"agree": 8, "disagree": 0, "too_close_to_tell": 2}, "mean_difference": -0.108, "mean_absolute_difference_as_percent_of_the_mean_size": 3.9, "mean_absolute_difference_in_changes_between_members_as_percent_of_their_mean_size": 12.9}, "CCSD(T) against ωB97M-V": {"on_each_member's_sign": {"agree": 5, "disagree": 0}, "on_each_pair's_order": {"agree": 8, "disagree": 0, "too_close_to_tell": 2}, "mean_difference": -0.046, "mean_absolute_difference_as_percent_of_the_mean_size": 1.7, "mean_absolute_difference_in_changes_between_members_as_percent_of_their_mean_size": 7.1}}}]}